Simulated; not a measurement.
{"title": "A matched pair for the selective deposition of HfO₂: HfCp(NMe₂)₃, with Si(nPr)(OMe)₃ as the inhibitor, on W(110) and on Si₃N₄", "precursor": "HfCp(NMe₂)₃ [(cyclopentadienyl)tris(dimethylamido)hafnium]", "inhibitor": "Si(nPr)(OMe)₃ [trimethoxy(propyl)silane]", "co-reactant": "H₂O [water]", "series": ["Selective deposition: each precursor, after Si(nPr)(OMe)₃ [trimethoxy(propyl)silane], on two surfaces. The first is bare W(110), and the second is amorphous Si₃N₄ with 4.3 NH₂ and 4.3 NH per nm²", "Selective deposition: HfCp(NMe₂)₃ [(cyclopentadienyl)tris(dimethylamido)hafnium], after each inhibitor, on two surfaces. The first is bare W(110), and the second is amorphous Si₃N₄ with 4.3 NH₂ and 4.3 NH per nm²"], "method": "Plane-wave PAW DFT, on periodic slabs. Learned potentials quenched any glass and proposed the poses and paths, and r²SCAN+rVV10 refined the lowest, so it gives the structures, bond lengths and charges. The other functionals' energies are single points on those structures, with hybrids only where the slab has a gap. A lower pose or path may exist, and only a few sorts of first reaction were searched. On a layer those were up to three sorts at what is left of the surface, and one attack on the inhibitor.", "known_errors": "Such calculations failed our test of whether they predict a measured selectivity. A kinetic rule, which we fixed beforehand, turned their energies into a call of growth on one surface, on the other, or with no selectivity. It was right for 22 of 50 published cases (44%), where always saying “no selectivity” is right for 25. Of the 25 selective cases it got 6 and had 3 backwards, and it called 9 of the other 25 selective. Where all the functionals agreed it was right for 19 of 38. On 24 further cases it got 11, as does that same guess. This tests the slabs, the energies and that rule together, and says nothing of any one energy's accuracy. The simpler comparisons of rates that are given here weren't tested themselves, and neither they nor the methods' agreement should be read as a forecast of whether or where a film grows. Each surface is one small, ideal patch, which is taken to stay as it is. A rate is that of the most reactive site that was found, however scarce, so a face with few such sites can seem as reactive as one with many. Steps, grain boundaries, dirt, later reactions, the precursor's decomposition in the gas and the growth of nuclei are left out, so a ratio of first steps' rates isn't a film's selectivity. This method's transition states missed our check against measurements: r²SCAN+rVV10 put 18 of 19, mostly of small molecules on silicon and metals, lower against the gas than experiments do, and was off by 0.38 eV on average (76% of their mean size, or 3.7 decades in a rate at 250 °C), and rev-vdW-DF2 by 0.30 eV (59%). A second check judged r²SCAN+rVV10's mean errors by pass marks that we fixed beforehand. Its measurements are mostly of small molecules, and its desorptions mostly of weakly bound ones, near 200 K. The 55 free-energy barriers to desorption from metals were 22% off, mostly too high, which passes, but is no better than guessing one value for all (rev-vdW-DF2 was 30% off, mostly too low, and misses). Without Au and Ag r²SCAN+rVV10's error is 32%, which would miss. The 31 on bare oxides and graphite were 18% off, which passes (rev-vdW-DF2 was 29% off, and misses). The 20 prefactors of desorption were 1.5 decades off, mostly too high, which only just passes, but is no better than guessing one value for all. The 16 free-energy barriers to a first reaction on metals were 26% off, mostly too low, which misses (rev-vdW-DF2 was 26% off, mostly too low, and misses). The 14 free-energy barriers to a layer's decomposition on metals were 51% off, mostly too high, which misses, and is no better than guessing one value for all (rev-vdW-DF2 was 50% off, and misses). The worst was four times too high, in a perfect layer that left its fragments no free site, and 3 more layers gave no value. The 10 chances that a precursor reacts at a collision were 4.2 decades off, too high in 8, which misses, and is no better than guessing one value for all (rev-vdW-DF2 was 4.0 decades off, too high in 8, and misses). About half of those references are our estimates from the dose that saturates a face, whereas the calculation is for its best site. The 12 chances that H₂ or CH₄ reacts at a collision with a metal were 1.6 decades off, too high in 12, which passes (rev-vdW-DF2 was 1.0 decades off, too high in 10, and passes). The 43 full layers' densities were 27% off, which misses. On metals the outcome was right for 42 of 43 molecules that react on heating, and 18 of 27 that leave whole, which misses. Another 5 of its slowest cases hadn't ended. No rate was checked for a precursor of Mo, Ru or Hf, on a native oxide, or for any precursor on a layer. The Si₃N₄ slab isn't in its lowest form. The values here count from the slab as it was prepared, unless they say otherwise.", "definitions": "Energies are electronic ones, in eV, with no zero-point term. A binding energy, a top and a reaction energy count from the surface and the molecule apart, and are negative where they lie lower. A reaction's top is its highest saddle, or what stands in for one, and its products may lie higher still. Its barrier is that top above the whole molecule's bound state, as it's given. No barrier was searched between that state and the gas or a path's start, so the desorption barrier is taken as the binding's size. A reaction's values are those of the site where its path was followed, and its product may lie lower at another. A table of the fastest reaction's rates takes each method's own fastest at each temperature. But on a layer each reaction's way in from the gas was followed too, and gives the top where it's the harder step. A layer's loss counts from the intact layer, with any co-reactant apart. It's that of one of the better-held molecules, so a weaker one may go sooner, and the last ones later. A method that has no value for it is given r²SCAN+rVV10's in the fates. Those and the uptakes are a freshly dosed layer's, before any co-reactant. A star marks what is bound to the surface, and ·H a molecule or ligand that has taken up a hydrogen.", "rates": {"about": "Rates are by transition-state theory, from each named method's energies on r²SCAN+rVV10's structures, with a value for each temperature. The spread is the range of the methods' logarithms. rev-vdW-DF2 and optB88-vdW are close kin, so their agreement shows little. Gases are ideal, with their translation, rigid rotation, symmetry number and spin. Calculated vibrations are r²SCAN+rVV10's harmonic ones, of the whole molecule and of the surface's light atoms that it engages. A small imaginary one counts as real, and any under 50 cm⁻¹ is raised to that. Estimated vibrations come from a rule of ours, which turns a gas's rigid motions into soft vibrations and is fitted to calculated ones, so their prefactors are only typical ones. On 919 calculated states, most of them outside that fit, it misses the free energy's thermal part by 12% on average (about 13-fold in a rate at 280 °C), and by far more with bulky ligands, so it's shifted to match a like calculated state where there is one. For a bulky precursor that is bonded or reacting on an insulator's layer, that shift instead comes from fits of ours to how tightly its structure is held, made on about 4,000 calculated states. With each face left out in turn, they miss those states' thermal part by 5% on average (about threefold in a rate at 250 °C). They're less sure in the most crowded states, and at a top that is no saddle. On a conductor's layer the same fits are used, and are less sure, since they were made on insulators. They're corrected there by half of their mean miss on the clean face, for that precursor or else for others. Every site is taken to cover 0.2 nm², to match the calculated one, to ignore its neighbours and to trap each molecule that strikes it while it's empty. Desorption follows from that by detailed balance. “At once” marks a constant over kT/h, about 10¹³ s⁻¹, where this theory fails and no spread is given. A reaction's rate is how fast an unreacted site is converted for good, if that were its only reaction. A product can fall back until its by-product leaves, or until a further step uses it up, which is assumed to take a second. Only the time that a site spends unreacted is counted, so a rate can exceed that step's. A layer's group that leaves as a molecule counts as lost only once it's in the gas. An H atom that splits off an arriving molecule on a metal is assumed not to return. The rate includes the wait for a molecule, so it can't exceed the collisions, and methods that all reach that limit may still differ on the barrier. Tunnelling, other conformers and a weakly bound molecule's free gliding are left out, so the spread isn't the whole error. These are single steps on an ideal face, and not rates of growth.", "celsius": [150, 250, 350], "pressures_Pa": {"precursor": 10, "inhibitor": 100, "co-reactant": 100}}, "surfaces": {"W(110)": {"is": "bare W(110)", "work_function_eV": {"r²SCAN+rVV10": 4.99}}, "Si₃N₄": {"is": "amorphous Si₃N₄ with 4.3 NH₂ and 4.3 NH per nm²", "note": "This is one patch of 1.2 nm² of one glass, whose sites differ from each other and from other patches'. Its top has tetrahedra that share an edge, which may be unusually reactive.", "slab's_band_edges_from_the_vacuum_eV": {"r²SCAN+rVV10": {"highest_filled": -4.53, "lowest_empty": -0.76}, "HSE06-D3(BJ)": {"highest_filled": -5.15, "lowest_empty": -0.75}}}}, "precursor_on_the_clean_surfaces": {"W(110)": {"cell": "1.13 nm², 64 atoms before the gas, 3×3 k-points and 510 eV", "doubts": ["Some of these results are doubtful; see the notes after them."], "whole_molecule": {"held_by": "3 bonds between its Hf and the face's W, 7 bonds between its C and the face's W and 2 bonds between its N and the face's W", "shortest_distances_Å": {"its Hf to the face's W": 2.91, "its C to the face's W": 2.22, "its N to the face's W": 2.3}, "its_most_stretched_bond": "Hf–C, by 90%", "bader_charge_of_the_bound_molecule_e": -1.34, "binding_energy_eV": {"r²SCAN+rVV10": -4.46, "rev-vdW-DF2": -3.85, "optB88-vdW": -3.6, "spread": "0.86 eV (19%)"}, "vibrations": "calculated", "desorption": {"log10_prefactor_per_second_at_250_C": 22.3, "log10_rate_constant_per_second": {"r²SCAN+rVV10": [-31.5, -21.2, -14.2], "rev-vdW-DF2": [-24.2, -15.3, -9.3], "optB88-vdW": [-21.2, -12.9, -7.2], "spread": [10.3, 8.3, 7.0]}}}, "fastest_reaction_by_r²SCAN+rVV10_at_250_C": {"equation": "HfCp(NMe₂)₃ → C₁₁H₂₂HfN₃* + H*, by C–H scission", "doubts": ["Its top is the highest structure on the lowest way through all that DFT's search calculated, and may be no true saddle.", "Some of these results are doubtful; see the notes after them."], "sort": "scission of one of its C–H bonds", "lengths_at_its_top_Å": {"C–H, parting": 1.48}, "bader_charge_of_the_gas's_atoms_at_its_end_e": -2.16, "barrier_eV": {"r²SCAN+rVV10": 0.51, "rev-vdW-DF2": 0.52, "optB88-vdW": 0.62, "spread": "0.11 eV (22%)"}, "vibrations": "calculated", "log10_prefactor_per_second_at_250_C": 12.9, "notes_on_the_results": {"doubts": ["An approximate top stands in for its transition state, so its rate is rough.", "On its path the molecule comes near its periodic image, so the values include that contact."]}}, "log10_rate_of_the_fastest_reaction_per_site_per_second": {"r²SCAN+rVV10": [4.1, 4.1, 4.0], "rev-vdW-DF2": [4.1, 4.1, 4.0], "optB88-vdW": [4.1, 4.1, 4.0], "spread": [0.0, 0.0, 0.0]}, "other_reactions": [{"equation": "HfCp(NMe₂)₃ → Hf(C₅H₅)(NMe₂)₂* + NMe₂*", "doubts": ["Some of these results are doubtful; see the notes after them."], "notes_on_the_results": {"doubts": ["On its path the molecule comes near its periodic image, so the values include that contact.", "Its reaction energy is that of a lower form of the product, to which no way was calculated."]}}, {"equation": "HfCp(NMe₂)₃ → Hf(NMe₂)₃* + C₅H₅*", "no_result": "DFT followed it, but its top, its product or its rate was unsound, so its values are left out. As calculated it wasn't clearly faster than those that are given, though it might be."}], "notes_on_the_results": {"doubts": ["The bound molecule comes within 2.2 Å of its periodic image, so its energy includes that contact.", "The bound molecule has a bond far longer than in the gas (Hf–C, by 90%), so it's only loosely called whole. Its binding, and the barriers that count from it, are those of a molecule that has already opened or partly come apart."]}}, "Si₃N₄": {"cell": "1.16 nm², 105 atoms before the gas, 1×1 k-points and 510 eV", "doubts": ["Some of these results are doubtful; see the notes after them."], "whole_molecule": {"held_by": "1 hydrogen bond between its N and the face's H", "shortest_distances_Å": {"its N to the face's H": 2.15}, "bader_charge_of_the_bound_molecule_e": 0.0, "binding_energy_eV": {"r²SCAN+rVV10": -1.09, "rev-vdW-DF2": -0.96, "optB88-vdW": -1.28, "HSE06-D3(BJ)": -1.22, "ωB97M-V": -1.21, "spread": "0.32 eV (29%)"}, "vibrations": "calculated", "desorption": {"log10_prefactor_per_second_at_250_C": 19.2, "log10_rate_constant_per_second": {"r²SCAN+rVV10": [7.5, 9.8, 11.3], "rev-vdW-DF2": [9.1, 11.1, 12.3], "optB88-vdW": [5.3, 8.0, 9.8], "HSE06-D3(BJ)": [6.1, 8.6, 10.3], "ωB97M-V": [6.1, 8.6, 10.3], "spread": [3.8, 3.1, 2.5]}}}, "fastest_reaction_by_r²SCAN+rVV10_at_250_C": {"equation": "N–H* + HfCp(NMe₂)₃ → N–Hf(C₅H₅)(NMe₂)₂* + HNMe₂", "sort": "exchange of its NMe₂ with the face's N–H", "lengths_at_its_top_Å": {"N–H, parting": 1.25, "H–N, forming": 1.35, "Hf–N, forming": 2.56}, "barrier_eV": {"r²SCAN+rVV10": 0.61, "rev-vdW-DF2": 0.66, "optB88-vdW": 0.67, "HSE06-D3(BJ)": 0.62, "ωB97M-V": 0.67, "spread": "0.06 eV (10%)"}, "reaction_energy_with_the_by_product_in_the_gas_eV": {"r²SCAN+rVV10": -0.83, "rev-vdW-DF2": -0.72, "optB88-vdW": -0.96, "HSE06-D3(BJ)": -1.06, "ωB97M-V": -1.0, "spread": "0.34 eV (41%)"}, "desorption_barrier_of_the_by_product_eV": {"r²SCAN+rVV10": 0.34, "rev-vdW-DF2": 0.2, "optB88-vdW": 0.33, "HSE06-D3(BJ)": 0.26, "ωB97M-V": 0.4, "spread": "0.20 eV (59%)"}, "vibrations": "calculated", "log10_prefactor_per_second_at_250_C": 11.1}, "log10_rate_of_the_fastest_reaction_per_site_per_second": {"r²SCAN+rVV10": [1.5, 0.4, -0.4], "rev-vdW-DF2": [-0.6, -1.3, -1.8], "optB88-vdW": [3.0, 1.6, 0.7], "HSE06-D3(BJ)": [2.8, 1.5, 0.6], "ωB97M-V": [2.2, 1.0, 0.2], "spread": [3.6, 2.9, 2.5]}, "other_reactions": [{"equation": "N–H* + HfCp(NMe₂)₃ → N–Hf(NMe₂)₃* + CpH", "doubts": ["Some of these results are doubtful; see the notes after them."], "r²SCAN+rVV10": {"reaction_energy_with_the_by_product_in_the_gas_eV": -0.12}, "notes_on_the_results": {"doubts": ["On its path the molecule comes near its periodic image, so the values include that contact."]}}, {"equation": "HfCp(NMe₂)₃ → HfC₁₁H₂₃N₃*, with new covalent bonds", "no_result": "DFT followed it, but its top, its product or its rate was unsound, so its values are left out. As calculated it wasn't clearly faster than those that are given, though it might be."}], "notes_on_the_results": {"doubts": ["The search for poses also met a reacted state at about -1.5 eV in r²SCAN+rVV10, below the bound molecule and every product on the surface that is given. No path to it is given, so the molecule may be held more firmly than these values and rates suggest."]}}}, "inhibitor_on_the_clean_surfaces": {"W(110)": {"cell": "1.13 nm², 64 atoms before the gas, 3×3 k-points and 540 eV", "doubts": ["Some of these results are doubtful; see the notes after them."], "whole_molecule": {"held_by": "2 bonds between its Si and the face's W and 4 bonds between its O and the face's W", "shortest_distances_Å": {"its Si to the face's W": 2.61, "its O to the face's W": 2.15}, "its_most_stretched_bond": "Si–O, by 26%", "bader_charge_of_the_bound_molecule_e": -0.95, "binding_energy_eV": {"r²SCAN+rVV10": -2.41, "rev-vdW-DF2": -2.03, "optB88-vdW": -2.0, "spread": "0.41 eV (17%)"}, "vibrations": "calculated", "desorption": {"log10_prefactor_per_second_at_250_C": 21.8, "log10_rate_constant_per_second": {"r²SCAN+rVV10": [-6.4, -1.0, 2.6], "rev-vdW-DF2": [-1.8, 2.7, 5.8], "optB88-vdW": [-1.5, 3.0, 6.0], "spread": [4.9, 4.0, 3.4]}}}, "fastest_reaction_by_r²SCAN+rVV10_at_250_C": {"equation": "Si(nPr)(OMe)₃ → C₆H₁₅O₃Si* + H*, by C–H scission", "doubts": ["Some of these results are doubtful; see the notes after them."], "sort": "scission of one of its C–H bonds", "lengths_at_its_top_Å": {"C–H, parting": 1.46}, "bader_charge_of_the_gas's_atoms_at_its_end_e": -1.93, "barrier_eV": {"r²SCAN+rVV10": 0.49, "rev-vdW-DF2": 0.49, "optB88-vdW": 0.56, "spread": "0.07 eV (14%)"}, "top_eV": {"r²SCAN+rVV10": -1.93, "rev-vdW-DF2": -1.54, "optB88-vdW": -1.44, "spread": "0.49 eV (25%)"}, "reaction_energy_eV": {"r²SCAN+rVV10": -3.48, "rev-vdW-DF2": -2.91, "optB88-vdW": -2.77, "spread": "0.71 eV (20%)"}, "vibrations": "calculated and estimated", "log10_prefactor_per_second_at_250_C": 13.6, "notes_on_the_results": {"doubts": ["In its product's settled form a further bond (Si–O) is 53% longer than in the gas, and so has all but parted.", "Its reaction energy is that of a lower form of the product, to which no way was calculated."]}}, "log10_rate_of_the_fastest_reaction_per_site_per_second": {"r²SCAN+rVV10": [5.3, 5.3, 5.2], "rev-vdW-DF2": [5.3, 5.3, 5.2], "optB88-vdW": [5.3, 5.3, 5.2], "spread": [0.0, 0.0, 0.0]}, "other_reactions": [{"equation": "Si(nPr)(OMe)₃ → Si(nPr)(OMe)₂* + OMe*", "doubts": ["Some of these results are doubtful; see the notes after them."], "r²SCAN+rVV10": {"reaction_energy_eV": -3.14}, "notes_on_the_results": {"doubts": ["Its reaction energy is that of a lower form of the product, to which no way was calculated."]}}], "notes_on_the_results": {"doubts": ["The bound molecule has a bond far longer than in the gas (Si–O, by 26%), so it's only loosely called whole."]}}, "Si₃N₄": {"cell": "1.16 nm², 105 atoms before the gas, 1×1 k-points and 540 eV", "whole_molecule": {"held_by": "3 hydrogen bonds between its O and the face's H", "shortest_distances_Å": {"its O to the face's H": 2.13}, "bader_charge_of_the_bound_molecule_e": -0.01, "binding_energy_eV": {"r²SCAN+rVV10": -0.92, "rev-vdW-DF2": -0.81, "optB88-vdW": -1.1, "HSE06-D3(BJ)": -0.98, "ωB97M-V": -1.02, "spread": "0.29 eV (32%)"}, "vibrations": "calculated", "desorption": {"log10_prefactor_per_second_at_250_C": 19.6, "log10_rate_constant_per_second": {"r²SCAN+rVV10": [10.0, 11.8, 13.1], "rev-vdW-DF2": [11.3, 12.9, "at once"], "optB88-vdW": [7.8, 10.1, 11.6], "HSE06-D3(BJ)": [9.3, 11.3, 12.6], "ωB97M-V": [8.8, 10.9, 12.3], "spread": [3.5, 2.8, null]}}}, "fastest_reaction_by_r²SCAN+rVV10_at_250_C": {"equation": "N–H* + Si(nPr)(OMe)₃ → N–Si(nPr)(OMe)₂* + MeOH", "sort": "exchange of its OMe with the face's N–H", "lengths_at_its_top_Å": {"N–H, parting": 1.06, "Si–O, parting": 2.54, "H–O, forming": 1.56, "Si–N, forming": 1.83}, "barrier_eV": {"r²SCAN+rVV10": 1.37, "rev-vdW-DF2": 1.28, "optB88-vdW": 1.34, "HSE06-D3(BJ)": 1.37, "ωB97M-V": 1.48, "spread": "0.20 eV (15%)"}, "top_eV": {"r²SCAN+rVV10": 0.45, "rev-vdW-DF2": 0.47, "optB88-vdW": 0.24, "HSE06-D3(BJ)": 0.4, "ωB97M-V": 0.47, "spread": "0.23 eV (51%)"}, "reaction_energy_with_the_by_product_in_the_gas_eV": {"r²SCAN+rVV10": -0.14, "rev-vdW-DF2": -0.08, "optB88-vdW": -0.25, "HSE06-D3(BJ)": -0.33, "ωB97M-V": -0.2, "spread": "0.25 eV (179%)"}, "desorption_barrier_of_the_by_product_eV": {"r²SCAN+rVV10": 0.53, "rev-vdW-DF2": 0.48, "optB88-vdW": 0.59, "HSE06-D3(BJ)": 0.5, "ωB97M-V": 0.55, "spread": "0.11 eV (21%)"}, "vibrations": "calculated", "log10_prefactor_per_second_at_250_C": 10.9}, "log10_rate_of_the_fastest_reaction_per_site_per_second": {"r²SCAN+rVV10": [-9.3, -8.2, -7.5], "rev-vdW-DF2": [-9.6, -8.5, -7.7], "optB88-vdW": [-6.8, -6.2, -5.8], "HSE06-D3(BJ)": [-8.7, -7.7, -7.0], "ωB97M-V": [-9.5, -8.4, -7.6], "spread": [2.8, 2.3, 1.9]}}}, "inhibitor_layers": {"W(110)": {"form": "a layer of SiC₅H₁₃O₂ and CH₂O from Si(nPr)(OMe)₃, held by Si–W and O–W bonds (Si(nPr)(OMe)₃ → SiC₅H₁₃O₂* + CH₂O* + ½ H₂)", "doubts": ["Some of these results are doubtful; see the notes after them."], "molecules_in_the_cell": 3, "molecules_per_nm2": 2.0, "height_Å": 6.3, "bonds_to_the_face_of_its_largest_fragment": {"Si–W": {"for_each_molecule": 1.0, "mean_Å": 2.51}, "O–W": {"for_each_molecule": 2.0, "mean_Å": 2.21}}, "share_of_the_face_hidden_from_above": 0.98, "widest_opening_from_above_Å": 0.8, "widest_opening_with_one_missing_Å": 5.0, "energy_of_adding_the_first_eV": {"r²SCAN+rVV10": -2.94, "rev-vdW-DF2": -2.58, "optB88-vdW": -2.53, "spread": "0.41 eV (14%)"}, "loss_by_heat": {"equation": "C₅H₁₃O₂Si* → C₃H₇* + C₂H₆O₂Si*", "doubts": ["Some of these results are doubtful; see the notes after them."], "top_eV": {"r²SCAN+rVV10": 1.56, "rev-vdW-DF2": 1.5, "optB88-vdW": 1.53, "spread": "0.06 eV (4%)"}, "reaction_energy_eV": {"r²SCAN+rVV10": 1.3, "rev-vdW-DF2": 1.28, "optB88-vdW": 1.33, "spread": "0.05 eV (4%)"}, "vibrations": "estimated", "notes_on_the_results": {"doubts": ["By r²SCAN+rVV10 at 250 °C its product mostly falls back, so its rate of crossing is an upper limit on its decomposing by this path.", "A stretch of its way has no located saddle, and a higher one may lie there.", "Its top has no imaginary vibration among the atoms that were moved, so it's very flat, or needs more of the face to move.", "In C₅H₁₃O₂Si* → C₃H₇* + C₂H₆O₂Si* nothing was followed to the gas. Its products lie where the path ended, which may be far above their lowest places. So the molecule may decompose nearly as fast as it crosses that top.", "Its molecules also rest on the face by a fully bonded N, O or S. Scissions at that atom weren't searched, so the layer may go far sooner than this."]}}, "notes_on_the_results": {"doubts": ["The program warned of the cell with 4 molecules (density in vacuum)."]}}, "Si₃N₄": {"no_layer": "No layer was built, since by r²SCAN+rVV10 the whole molecule leaves within a second even at 100 °C, and no reaction that was found would leave a lasting product within an hour at 1 kPa and up to 400 °C."}}, "precursor_on_a_full_layer": {"W(110)": {"note": "These take the layer as given, though r²SCAN+rVV10 doesn't show it to stay at 350 °C.", "cell": "1.48 nm², with 159 atoms in the slab and its layer, 2×2 k-points and a cutoff of 540 eV", "not_searched": ["The clean face's reaction HfCp(NMe₂)₃ → Hf(NMe₂)₃* + C₅H₅* wasn't searched here."], "whole_molecule": {"held_by": "no bond or hydrogen bond, going by distances", "shortest_distances_Å": {"its H to an inhibitor's H": 2.04}, "height_of_its_Hf_above_the_undisturbed_layer's_highest_heavy_atom_Å": 1.3, "bader_charge_of_the_bound_molecule_e": 0.02, "binding_energy_eV": {"r²SCAN+rVV10": -0.92, "rev-vdW-DF2": -0.82, "optB88-vdW": -1.16, "spread": "0.34 eV (37%)"}, "vibrations": "estimated", "desorption": {"log10_prefactor_per_second_at_250_C": 19.1, "log10_rate_constant_per_second": {"r²SCAN+rVV10": [9.5, 11.4, 12.6], "rev-vdW-DF2": [10.7, 12.3, "at once"], "optB88-vdW": [6.6, 9.0, 10.6], "spread": [4.1, 3.3, null]}}}, "fastest_reaction_by_r²SCAN+rVV10_at_250_C": {"equation": "HfCp(NMe₂)₃ → C₁₁H₂₂HfN₃* + H*, by C–H scission", "doubts": ["Some of these results are doubtful; see the notes after them."], "sort": "scission of one of its C–H bonds", "lengths_at_its_top_Å": {"C–H, parting": 1.7}, "barrier_eV": {"r²SCAN+rVV10": 1.68, "rev-vdW-DF2": 1.8, "optB88-vdW": 1.81, "spread": "0.13 eV (8%)"}, "top_eV": {"r²SCAN+rVV10": 0.76, "rev-vdW-DF2": 0.98, "optB88-vdW": 0.65, "spread": "0.33 eV (43%)"}, "reaction_energy_eV": {"r²SCAN+rVV10": -0.08, "rev-vdW-DF2": 0.16, "optB88-vdW": -0.17, "spread": "0.33 eV"}, "vibrations": "estimated", "log10_prefactor_per_second_at_250_C": 10.9, "notes_on_the_results": {"doubts": ["By r²SCAN+rVV10 at 250 °C its H could return within a second, so its rate holds only if that H is carried off.", "Its product has a HfC₁₁H₂₂N₃ with no bond to the face or the layer. Whether that would stay wasn't calculated.", "The search moved inhibitors by up to 2.4 Å across the face, and the energies include that. No barrier to those moves was calculated, so the layer may block more than this shows."]}}, "log10_rate_of_the_fastest_reaction_per_site_per_second": {"r²SCAN+rVV10": [-11.9, -10.5, -9.5], "rev-vdW-DF2": [-14.5, -12.6, -11.3], "optB88-vdW": [-10.5, -9.4, -8.6], "spread": [4.0, 3.2, 2.7]}}}, "precursor_on_a_layer_with_one_molecule_missing": {"W(110)": {"note": "These take the layer as given, though r²SCAN+rVV10 doesn't show it to stay at 350 °C.", "cell": "1.48 nm², with 134 atoms in the slab and its layer, 2×2 k-points and a cutoff of 540 eV", "not_searched": ["No further reaction was searched, since in the learned potential the precursor reacts freely with the face itself."], "whole_molecule": {"held_by": "bonding of its C to the face's W", "shortest_distances_Å": {"its C to the face's W": 2.16}, "height_of_its_Hf_above_the_undisturbed_layer's_highest_heavy_atom_Å": -0.9, "bader_charge_of_the_bound_molecule_e": -1.17, "binding_energy_eV": {"r²SCAN+rVV10": -2.08, "rev-vdW-DF2": -1.69, "optB88-vdW": -1.79, "spread": "0.39 eV (19%)"}, "vibrations": "estimated", "desorption": {"log10_prefactor_per_second_at_250_C": 21.7, "log10_rate_constant_per_second": {"r²SCAN+rVV10": [-3.6, 1.2, 4.5], "rev-vdW-DF2": [0.9, 4.9, 7.6], "optB88-vdW": [-0.2, 4.0, 6.8], "spread": [4.5, 3.7, 3.1]}}}, "fastest_reaction_by_r²SCAN+rVV10_at_250_C": {"equation": "HfCp(NMe₂)₃ → C₁₁H₂₂HfN₃* + H*, by C–H scission", "doubts": ["Some of these results are doubtful; see the notes after them."], "sort": "scission of one of its C–H bonds", "lengths_at_its_top_Å": {"C–H, parting": 1.61}, "barrier_eV": {"r²SCAN+rVV10": 0.86, "rev-vdW-DF2": 0.79, "optB88-vdW": 0.84, "spread": "0.07 eV (8%)"}, "top_eV": {"r²SCAN+rVV10": -1.22, "rev-vdW-DF2": -0.9, "optB88-vdW": -0.95, "spread": "0.32 eV (26%)"}, "reaction_energy_eV": {"r²SCAN+rVV10": -2.38, "rev-vdW-DF2": -1.95, "optB88-vdW": -2.02, "spread": "0.43 eV (18%)"}, "vibrations": "estimated", "log10_prefactor_per_second_at_250_C": 14.5, "notes_on_the_results": {"doubts": ["The search met a form of the layer that lies 0.20 eV below the one that it was given, and its energies count from that.", "The search took the layer to a still lower form. Relaxed alone in r²SCAN+rVV10, it lies 0.07 eV lower for the reaction's top and 0.07 eV lower for the products on the surface, and those energies count from it. No barrier to the layer's change was calculated."]}}, "log10_rate_of_the_fastest_reaction_per_site_per_second": {"r²SCAN+rVV10": [4.1, 4.1, 4.0], "rev-vdW-DF2": [4.1, 4.1, 4.0], "optB88-vdW": [4.1, 4.1, 4.0], "spread": [0.0, 0.0, 0.0]}, "notes_on_the_results": {"doubts": ["The search met a form of the layer that lies 0.20 eV below the one that it was given, and its energies count from that.", "The search took the layer to a still lower form. Relaxed alone in r²SCAN+rVV10, it lies 0.07 eV lower for the bound precursor, and that energy counts from it. No barrier to the layer's change was calculated."]}}}, "comparison": {"about": "These are calculated steps on ideal slabs, and no forecast of whether or where a film grows, even where the methods agree. A rule that we built on such steps called 22 of 50 published cases of selective deposition rightly (44%), where always saying “no selectivity” gets 25. What follows comes from the same states as the rates above. The precursor's uptake is how often an empty site gains it for at least a second. Where the bound molecule stays that long, every collision is assumed to count, less any that a calculated saddle before that state turns back. Otherwise it's the collisions times the chance of its likeliest reaction that leaves its central atom there. It has a range where a product can fall back or carry that atom off, or where the whole molecule, if it ignored its neighbours, would fill most sites but leaves within a second, as the further step that uses that state up takes a second or no time. Where r²SCAN+rVV10 has a by-product leave within that second, its calculated exit is the further step, and gives no range. By our own criterion the inhibitor stays where a lone molecule takes the layer's form within 100 s at 100 Pa, and then can't return to the gas within a second. A form that loses an H to a metal, or an acidic one to a bare metallic nitride's N or a metal's adsorbed O (whose hop to the metal is assumed), stays instead unless it's over 0.2 eV uphill in free energy, with that H adsorbed or gone as H₂ at 0.1 Pa, and always where we lack the H's energy. The layer is then taken to be complete, unless heat removes one of its molecules, or takes one over the top of a scission on a metal (other than a β hydrogen's), within a second, which may only thin it, and the precursor then has no rate. Nor has it where a form that wouldn't last crosses such a top, or loses one of two fragments other than H, sooner than it returns to the gas. Otherwise, where no form stays the surface is taken to be clean, though a few molecules may still break there, and where only another form does, whose layer wasn't calculated, the precursor has no rate. A layer is full by our own cut-off on what a further molecule gains, and a missing molecule's site is as it was before the inhibitor came. Further bonds, cross-links and reactions of a molecule's leftover ligands are left out, and only a few sorts of loss were searched. A form that has given off a by-product is assumed not to return, though on a hydroxylated oxide it might, by taking a neighbouring OH's proton.", "the_inhibitor's_fate": {"W(110)": {"note": "These leave out a possible way of decomposing, which wasn't searched.", "r²SCAN+rVV10": ["stays unless it decomposes", "stays unless it decomposes", "may decompose"], "rev-vdW-DF2": ["stays unless it decomposes", "stays unless it decomposes", "may decompose"], "optB88-vdW": ["stays unless it decomposes", "stays unless it decomposes", "may decompose"]}, "Si₃N₄": {"r²SCAN+rVV10": ["reacts too slowly to stay", "reacts too slowly to stay", "reacts too slowly to stay"], "rev-vdW-DF2": ["reacts too slowly to stay", "reacts too slowly to stay", "reacts too slowly to stay"], "optB88-vdW": ["reacts too slowly to stay", "reacts too slowly to stay", "reacts too slowly to stay"], "HSE06-D3(BJ)": ["reacts too slowly to stay", "reacts too slowly to stay", "reacts too slowly to stay"], "ωB97M-V": ["reacts too slowly to stay", "reacts too slowly to stay", "reacts too slowly to stay"]}}, "log10_of_the_precursor's_uptake_on_W(110)_over_that_on_Si₃N₄": {"without the inhibitor": {"r²SCAN+rVV10": [2.6, 3.7, 4.4], "rev-vdW-DF2": [4.7, 5.4, 5.8], "optB88-vdW": [1.1, 2.4, 3.3], "spread": [3.6, 3.0, 2.5]}}, "at_250_C": {"the inhibitor": "By r²SCAN+rVV10, on W(110) the inhibitor stays unless it decomposes, and on Si₃N₄ it reacts too slowly to stay. On W(110) heat breaks up a better-held molecule of the layer in very roughly 10^2 s (C₅H₁₃O₂Si* → C₃H₇* + C₂H₆O₂Si*, +1.3 eV), though its fragments lie so high, where its path ended, that they would nearly always rejoin. What that leaves can differ from the calculated gap. On W(110) the layer may decompose far sooner than calculated, by a scission that wasn't searched. On W(110) each of its molecules keeps a reactive group on its Si, whose further reactions are left out. On W(110) no rate is given for the layer's loss by H₂O.", "without the inhibitor": "By r²SCAN+rVV10, on W(110) the precursor binds by 4.5 eV and stays, and is assumed to be taken up at every collision, which is an upper limit, as any barrier on its way in is left out. On W(110) its bound state already has a bond far longer than in the gas, and so is partly reacted. On Si₃N₄ the precursor is taken up by reacting (N–H* + HfCp(NMe₂)₃ → N–Hf(C₅H₅)(NMe₂)₂* + HNMe₂), at about 10^0 s⁻¹. On Si₃N₄ a reaction whose path wasn't found could be faster. Its calculated uptake is at least tenfold faster on W(110) by all 3 methods. It's over 1 s⁻¹ on both by r²SCAN+rVV10 and optB88-vdW."}}, "run_times": {"about": "Measured hours of all the calculations that this pair draws on, most of which other records share. A card is a GPU.", "programs": ["dft", "dft", "PET-MAD-S 1.6.0", "simple-dftd3 1.7"], "r²SCAN+rVV10": {"core_hours": 2160.52, "card_hours": 0.26}, "rev-vdW-DF2": {"core_hours": 179.28}, "optB88-vdW": {"core_hours": 186.48}, "HSE06-D3(BJ)": {"core_hours": 1.14, "card_hours": 0.09}, "ωB97M-V": {"core_hours": 2.32, "card_hours": 0.14}, "searches, and other runs": {"core_hours": 638.47, "card_hours": 0.19}}}